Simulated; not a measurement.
{"formula": "MgMn5O8", "space_group": "I-4m2", "property": "refractive index and optical absorption", "method": {"name": "r²SCAN+U by independent particles, moved to HSE06's gap, without excitons, local fields, phonons or spin–orbit coupling", "program": "dft", "known_error": "We have no test on magnets, and in our tests on 54 other crystals with direct gaps over 1.2 eV, it missed the refractive index measured below the gap by 3% on average."}, "notes": ["In a magnet one shift for all transitions is crude, and those within an ion's own shell, which colour many such crystals, are missing. Its magnetic order, with its orbitals, has less symmetry than the given structure, and so adds to any difference between polarisations. Domains, or warmth, would average that part out.", "The onsets share the error of HSE06's gap. In our tests on 44 magnetic insulators of 3d metals, HSE06 missed the measured gap, mostly an edge of absorption, by 0.7 eV on average, and was usually too wide.", "Coordinates of k are in the reciprocal axes of the conventional cell.", "The remaining notes are on the crystal's structure and ground state.", "In our tests on oxides, the gap in r²SCAN with a U missed measured ones by 0.5 eV on average, and was about as often too wide as too narrow.", "r²SCAN+U can choose the wrong magnetic order, or give one to a crystal that really has none."], "caution": "Some of these results are doubtful; see the notes after them.", "values": {"refractive_index_at_long_wavelengths": 2.09, "electronic_permittivity": 4.38, "refractive_index_at_589_nm": 2.18, "refractive_index_at_589_nm_by_polarisation": {"across c": 2.29, "along c": 1.96}, "birefringence_at_long_wavelengths": 0.31, "birefringence_at_589_nm": 0.344, "abbe_number": 13, "onset_of_direct_absorption_at_1_per_μm_eV": 2.83, "onset_above_band_gap_eV": 0.06, "onset_of_direct_absorption_at_10_per_μm_eV": 3.61, "direct_absorption_at_589_nm_per_μm": 0, "efficiency_of_an_ideal_solar_cell_0.5_μm_thick_by_direct_absorption_percent": 6.1}, "structure": {"cell": {"a": 5.754, "c": 9.415}, "sites": [["Mg", "2a", 0, 0, 0], ["Mn", "2c", 0, 0.5, 0.25], ["Mn", "8i", 0.2512, 0, 0.3757], ["O", "8i", 0.2221, 0, 0.6172], ["O", "8i", 0.2741, 0, 0.129]], "relaxed_in": "r²SCAN+U (U = 1.7 eV on Mn)", "starting_structure": "a calculated one from the Materials Project"}, "ground_state": {"method": "r²SCAN+U", "program": "dft", "energy_above_hull_meV_per_atom": 2, "magnetic_order": "ferrimagnetic", "kind_of_order_is_decided_in_this_method": false}, "notes_on_the_results": {"notes": ["Every transition is moved up by 1.33 eV, which makes the least direct gap 2.80 eV, as in HSE06. The band gap in HSE06 is 2.77 eV, and without phonons nothing is absorbed between the two.", "The transition across r²SCAN+U's least direct gap, at a point near k = (0.5, 0.5, 0.39), is weak: its Kane energy 2|p|²/m is 0.16 eV, as a mean over polarisations (0.01 across c and 0.44 along c). The first transition at that point whose mean Kane energy is 1 eV or more lies 2.74 eV higher.", "Some polarisation reaches 1 per μm at 2.80 eV, and at 3.09 eV all of them do, a spread of 0.29 eV. By axis, it is first reached at 3.08 eV across c and 2.80 eV along c.", "Up to 10 eV, the mean ε₂, smoothed, has peaks of 2.0 at 3.9 eV, 5.0 at 5.7 eV and 5.2 at 7.2 eV.", "Sunlight (AM1.5G) offers 3.3 mA/cm² above the band gap of 2.77 eV, of which a film 500 nm thick on a mirror, with no reflection at its front, absorbs 2.7. With only the radiative loss of a perfect absorber with that gap, a film's efficiency would be 6.1%.", "The order of its spins splits polarisations that the given structure makes alike, so the spread of the onsets is unsure, and the birefringence may owe something to that order.", "The remaining notes are on the crystal's structure and ground state.", "The magnetic order is undecided, since most of the net moment is that of Mn spins, alone or in chains or layers, on which the other spins' couplings largely cancel, and no order was obtained that differs only in that these alternate.", "In its magnetic order, a distortion strains the crystal by up to 0.4% and shifts atoms by up to 0.01 Å, which is averaged out in the structure that is given."]}, "run_times": {"this_property": ["HSE06 single point with band energies (14 atoms, 48 k-points, bands at 5 k-points, spin-polarised): 53 s on 16 vCPUs (AMD EPYC).", "r²SCAN+U single point with independent-particle optics, 2 runs (14 atoms, 256 k-points, spin-polarised): 48 s (1 k-point for the optics, 43 empty bands) and 12 min (62 empty bands) on 16 vCPUs (AMD EPYC).", "Together these used 3.8 vCPU-hours."]}}